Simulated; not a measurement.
{"formula": "ScMgIn", "space_group": "P3m1", "property": "plasma frequency and Fermi velocity", "method": {"name": "r²SCAN", "program": "The DFT code and BoltzTraP2 26.3.1", "known_error": "In our tests on 28 metals, its plasma frequencies missed the measured ones by 13% in the median and were mostly too high, most of all in the magnets Fe and FeSn, at 1.7 and 2.6 times the measured."}, "notes": ["BoltzTraP2 interpolated the bands from 423 irreducible k-points. The sums over the Fermi surface are at 300 K, without spin–orbit coupling. The plasma frequency is Drude's, unscreened. All electrons are taken to have one mean free path λ, which isn't calculated. Correlations that make electrons heavier are left out."], "values": {"plasma_frequency_eV": 3.2, "rms_fermi_velocity_1e5_m_per_s": 4.08, "resistivity_times_mean_free_path_1e-16_ohm_m2": 20.9, "lowest_plasma_frequency_eV": 3.18, "highest_plasma_frequency_eV": 3.21, "resistivity_times_mean_free_path_along_best_axis_1e-16_ohm_m2": 20.8, "resistivity_times_mean_free_path_along_worst_axis_1e-16_ohm_m2": 21.2}, "structure": {"cell": {"a": 4.949, "c": 6.263}, "sites": [["Sc", "1a", 0, 0, 0], ["Sc", "1b", "1/3", "2/3", 0.3207], ["Mg", "1a", 0, 0, 0.5017], ["Mg", "1c", "2/3", "1/3", 0.6854], ["In", "1b", "1/3", "2/3", 0.8084], ["In", "1c", "2/3", "1/3", 0.1988]], "relaxed_in": "r²SCAN", "starting_structure": "a calculated one from the Alexandria database"}, "ground_state": {"method": "r²SCAN", "program": "dft", "energy_above_hull_meV_per_atom": 42, "magnetic_order": "none"}, "notes_on_the_results": {"notes": ["The plasma frequency is 3.21 eV in the ab plane and 3.18 along c, with a root mean square of 3.20. On their own k-mesh, these sums have 0.52 states per eV and atom at the Fermi level.", "The resistivity times λ is 20.8 × 10⁻¹⁶ Ω m² in the ab plane and 21.2 along c, with a harmonic mean of 20.9.", "The remaining notes are on the crystal's structure and ground state.", "Another structure of this formula, one from Alexandria in space group P6_3/mmc, lies 38 meV per atom below the crystal."]}, "run_times": {"this_property": ["r²SCAN single point with band energies, 2 runs (6 atoms, 448 k-points): 22 s (bands at 94 k-points) and 34 s (bands at 181 k-points) on 4 vCPUs (Intel Xeon).", "r²SCAN single point with band energies, 3 runs (6 atoms, 448 k-points): from 12 s to 21 s (both of those: bands at 320 k-points) on 16 vCPUs (Intel Xeon), summing to 50 s.", "BoltzTraP2, band interpolation and Boltzmann transport, 3 runs (6 atoms, 4 bands): from 4 s (94 irreducible k-points) to 4 s (423 irreducible k-points) on 4 vCPUs (Intel Xeon), summing to 12 s.", "Together these used 18 vCPU-minutes."]}}